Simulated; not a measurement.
{"material": "amorphous Ge₁₄Sb₁₄As₈Te₆₄", "family": "selector and phase-change alloys", "design": {"base": "Te", "second": "Ge", "second_percent": 14, "third": "Sb", "third_percent": 14, "fourth": "As", "fourth_percent": 8}, "nominal_atomic_percent": {"As": 8.0, "Ge": 14.0, "Sb": 14.0, "Te": 64.0}, "method": "One cell of this glass, which learned potentials quenched from the melt and DFT then relaxed. One cell's values scatter about the glass's. The melts were cooled under a load, which was chosen to bring six trial glasses near their measured densities. So fast a quench leaves more disorder than a real glass has, and the composition may really crystallise or unmix. VASP then calculated the cells in r²SCAN+rVV10 at one k-point, without spin. A cell counts as relaxed if no force is over 0.15 eV/Å. A learned potential proposes how the ions follow a strain or a field, and directions in which it slides are pinned. That can leave one cell's modulus a fifth too high. The moduli are Voigt's averages, an upper bound. Neighbours are counted within 0.4 Å of the sum of their covalent radii but not across four-membered rings, and their means are over the atoms. The mean bond length averages each kind of bond's median. The formation energy is from the elements' crystals and molecules, whose runs had their own cutoff and k-meshes, with no correction. The electrons' responses are plain r²SCAN's. The spectrum is of independent electrons on a finer mesh, with the empty bands raised by HSE06's shift. Tauc's line is fitted where α is 100,000 to 400,000 per cm. The index is at 1550 nm, from that spectrum alone. The index leaves out the defects' absorption, below the Tauc gap or under 0.25 eV in r²SCAN. A nearly gapless cell's index can be a fifth from the others'.", "check_against_measurements": {"summary": "Against measurements on chalcogenide films and glasses, this method's mean error, and its root-mean-square error in a change, were: density 3% low and 4% (32 cases, and 1 with no value); Young's modulus 14% low and 20% (32 cases); index 7% high and 11% (18 cases); dielectric constant κ 4% high and 24% (8 cases, and 2 with no value); Tauc gap 22% low and 29% (27 cases). Over amorphous materials of all sorts, they were 1% high and 2% for 50 bond lengths, and 1% high and 13% for 53 coordination numbers. Between like materials the Tauc gap did no better than predicting no change. There were too few cases to judge dielectric constant κ. No formation energy or thermal conductivity was compared.", "properties": {"density": {"bar": "met", "least_change_taken_as_resolved": "10%"}, "Young's modulus": {"bar": "missed, with an error in a change of 20%, against a bar of 13% and 44% for predicting no change", "least_change_taken_as_resolved": "22%"}, "refractive index": {"bar": "missed, with an error in a change of 11%, against a bar of 3.5% and 22% for predicting no change", "least_change_taken_as_resolved": "13%"}, "mean bond length": {"bar": "missed, with an error in a change of 2.7% among films, against a bar of 2% and 22% for predicting no change", "least_change_taken_as_resolved": "4%"}, "mean coordination number": {"bar": "missed, with an error in a change of 13% (15% among films), against a bar of 10% and 69% for predicting no change", "least_change_taken_as_resolved": "17%"}}, "failed": {"Tauc gap, between like materials": "an error in a change of 29%, against a bar of 9% and 24% for predicting no change"}}, "atoms_in_the_cell": {"As": 8, "Ge": 14, "Sb": 14, "Te": 64}, "density_g_per_cm3": 5.625, "youngs_modulus_gpa": 22.901, "mean_coordination": 2.66, "mean_bond_length_angstrom": 2.76, "formation_energy_ev_per_atom": 0.047, "refractive_index": 4.689, "tauc_gap_ev": 0.691, "bulk_modulus_gpa": 17.494, "shear_modulus_gpa": 8.933, "hse06_gap_between_levels_at_gamma_ev": 0.82, "failures": ["It gave no response to a field. The electrons didn't reach self-consistency."], "structure_from_the_learned_potential": {"cubic_cell_side_angstrom": 14.898, "positions_angstrom": {"As": [[5.022, 12.428, 9.588], [14.001, 5.059, 14.333], [11.148, 10.571, 14.674], [3.845, 11.826, 0.84], [14.853, 2.87, 0.239], [2.561, 12.75, 9.342], [2.34, 11.495, 11.526], [5.95, 13.799, 13.029]], "Ge": [[2.713, 9.269, 8.567], [5.477, 6.855, 8.049], [8.674, 14.667, 0.744], [3.883, 1.292, 6.461], [10.375, 0.497, 8.22], [6.911, 13.863, 6.973], [14.684, 2.025, 5.258], [10.633, 0.406, 4.639], [0.538, 5.648, 12.39], [6.88, 11.573, 13.873], [14.432, 6.021, 3.356], [1.023, 0.002, 4.241], [14.724, 9.48, 14.55], [7.644, 11.731, 3.879]], "Sb": [[11.072, 4.3, 4.97], [6.316, 3.047, 14.238], [10.668, 4.332, 8.802], [11.146, 8.276, 5.473], [14.378, 13.181, 9.848], [11.861, 10.151, 8.979], [8.482, 1.723, 11.216], [2.075, 1.985, 13.707], [3.532, 5.955, 14.523], [11.944, 12.969, 13.63], [13.523, 7.512, 6.968], [6.084, 8.855, 2.196], [14.734, 12.604, 1.604], [4.998, 5.016, 4.866]], "Te": [[4.614, 2.287, 4.201], [8.563, 8.018, 11.195], [8.678, 13.517, 8.874], [6.035, 5.932, 13.204], [2.191, 2.801, 7.794], [7.258, 8.118, 4.794], [4.95, 9.832, 14.309], [4.466, 10.026, 10.59], [12.816, 10.102, 1.764], [2.908, 13.918, 5.789], [8.11, 4.975, 3.695], [8.631, 10.757, 12.021], [1.18, 3.88, 3.727], [8.52, 2.43, 2.519], [2.218, 5.104, 6.121], [12.389, 9.192, 12.775], [3.807, 7.209, 2.291], [4.988, 11.168, 3.486], [8.204, 4.638, 10.207], [13.045, 1.599, 13.736], [13.373, 4.676, 6.677], [2.535, 0.423, 9.997], [10.124, 10.595, 6.856], [5.753, 0.907, 8.216], [0.092, 0.871, 11.584], [14.525, 12.709, 4.474], [6.211, 4.478, 7.369], [10.471, 2.84, 0.574], [3.801, 3.405, 0.862], [0.461, 9.327, 10.052], [12.611, 2.033, 3.543], [7.541, 5.997, 0.952], [3.128, 6.659, 9.111], [1.783, 10.405, 1.661], [9.299, 3.749, 13.048], [12.017, 6.5, 10.339], [7.371, 14.359, 4.51], [1.579, 8.079, 12.537], [8.43, 11.942, 1.2], [14.285, 10.948, 7.719], [0.312, 8.085, 4.737], [5.925, 0.058, 0.493], [9.126, 8.272, 0.625], [14.341, 5.034, 10.156], [11.641, 12.624, 10.388], [12.052, 14.328, 1.265], [10.736, 7.04, 13.492], [9.06, 14.244, 12.996], [12.073, 14.056, 6.706], [0.506, 6.656, 0.984], [5.458, 1.982, 11.832], [2.636, 4.157, 11.943], [4.726, 8.155, 5.899], [14.674, 12.037, 13.371], [1.865, 14.768, 1.737], [11.914, 6.093, 2.87], [14.268, 0.389, 7.894], [9.609, 6.319, 6.836], [11.391, 1.588, 10.34], [5.545, 11.671, 7.141], [9.299, 2.331, 6.755], [7.143, 8.693, 8.83], [3.273, 13.308, 13.263], [10.995, 12.814, 3.352]]}}, "structure_relaxed_by_dft": {"cubic_cell_side_angstrom": 15.024, "positions_angstrom": {"As": [[5.15, 12.543, 9.6], [14.115, 4.998, 14.584], [11.148, 10.662, 14.861], [3.872, 11.927, 0.943], [0.002, 2.812, 0.286], [2.675, 12.914, 9.377], [2.408, 11.729, 11.582], [5.965, 13.944, 13.1]], "Ge": [[2.591, 9.322, 8.673], [5.414, 6.922, 8.157], [8.636, 14.78, 0.742], [3.954, 1.267, 6.557], [10.556, 0.549, 8.056], [7.052, 13.955, 6.914], [14.714, 2.067, 5.347], [10.636, 0.766, 4.402], [0.478, 5.648, 12.626], [6.887, 11.685, 13.933], [14.565, 6.113, 3.474], [1.033, 0.055, 4.272], [14.831, 9.441, 14.711], [7.788, 11.603, 3.791]], "Sb": [[11.226, 4.565, 4.994], [6.386, 3.138, 14.319], [10.768, 4.52, 8.832], [11.191, 8.531, 5.495], [14.554, 13.353, 9.999], [11.779, 10.422, 9.206], [8.544, 1.816, 11.229], [2.09, 1.948, 13.795], [3.55, 5.935, 14.756], [11.993, 13.069, 13.855], [13.6, 7.763, 7.002], [6.158, 8.79, 2.205], [15.0, 12.724, 1.595], [5.021, 5.013, 4.958]], "Te": [[4.821, 2.246, 4.348], [8.606, 8.058, 11.39], [8.875, 13.691, 8.785], [6.055, 5.949, 13.41], [2.174, 2.714, 7.871], [7.177, 8.171, 4.88], [4.94, 10.001, 14.484], [4.468, 10.186, 10.653], [12.763, 10.351, 2.011], [2.931, 14.058, 5.782], [8.224, 4.864, 3.697], [8.587, 10.788, 12.077], [1.141, 3.875, 3.848], [8.76, 2.291, 2.48], [2.295, 5.049, 6.179], [12.488, 9.358, 12.982], [3.809, 7.257, 2.344], [5.053, 11.154, 3.433], [8.276, 4.733, 10.248], [13.193, 1.501, 13.924], [13.465, 4.868, 6.79], [2.616, 0.435, 10.042], [10.138, 10.768, 6.988], [5.834, 0.78, 8.281], [0.033, 0.879, 11.741], [14.866, 12.721, 4.471], [6.268, 4.567, 7.464], [10.638, 2.892, 0.493], [3.858, 3.353, 0.869], [0.333, 9.396, 10.194], [12.752, 2.315, 3.502], [7.674, 5.973, 1.078], [3.065, 6.709, 9.251], [1.811, 10.424, 1.619], [9.366, 3.822, 13.105], [12.092, 6.507, 10.451], [7.598, 14.261, 4.404], [1.415, 8.172, 12.784], [8.445, 12.011, 1.09], [14.269, 11.003, 7.931], [0.387, 8.181, 4.838], [5.925, 15.01, 0.47], [9.348, 8.179, 0.693], [14.424, 5.021, 10.372], [11.74, 13.042, 10.39], [12.116, 14.329, 1.42], [10.885, 7.04, 13.596], [9.184, 14.545, 13.153], [12.29, 14.272, 6.546], [0.572, 6.592, 1.089], [5.562, 2.061, 11.905], [2.587, 4.169, 12.093], [4.644, 8.215, 5.988], [14.631, 11.853, 13.351], [1.911, 14.904, 1.759], [12.059, 6.382, 2.902], [14.46, 0.324, 7.933], [9.694, 6.514, 6.818], [11.492, 1.741, 10.193], [5.714, 11.756, 7.164], [9.411, 2.247, 6.427], [7.074, 8.726, 9.054], [3.307, 13.458, 13.352], [11.2, 12.39, 3.261]]}}, "run_times": ["melt and quench on a learned NEP in LAMMPS, and an anneal on PET-MAD-S 1.6, 6 runs (100 atoms): 1,112 to 1,157 s each on 4 vCPUs (AMD EPYC).", "r²SCAN+rVV10 relaxation in VASP, 6 runs (100 atoms): 993 to 1,723 s each on 16 vCPUs (AMD EPYC).", "r²SCAN response to a field in VASP, with no result, 3 runs: 124 to 11,219 s each on 16 vCPUs (AMD EPYC).", "r²SCAN+rVV10 elastic constants in VASP, 6 runs (100 atoms): 860 to 1,902 s each on 16 vCPUs (AMD EPYC, Intel Xeon).", "HSE06 levels in VASP, 4 runs (100 atoms): 244 to 278 s each on 16 vCPUs (AMD EPYC, Intel Xeon).", "r²SCAN optical spectrum in VASP, 4 runs (100 atoms): 575 to 871 s each on 16 vCPUs (AMD EPYC).", "r²SCAN response to a field in VASP (100 atoms): 4,563 s on 16 vCPUs (AMD EPYC).", "r²SCAN+rVV10 force constants in VASP (100 atoms): 959 s on 16 vCPUs (AMD EPYC)."]}